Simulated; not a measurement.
{"formula": "Ag2CdZn3Ga2S8", "space_group": "P1", "property": "point defect", "of": {"defect": "Cd on Zn's site", "site": ["Zn", "1a", 0.4868, 0.833, 0.7584]}, "method": {"name": "r²SCAN supercell at one k-point, searched from several starting structures in PBEsol, corrected for its size, and set against HSE06's band edges", "program": "VASP 6.6.1, with our DFT code for the band edges and the permittivity, and pydefect 0.10.1 for the correction", "known_error": "This sort of defect wasn't checked systematically, but donors' levels deeper than 0.1 eV were 0.4 eV from measured ones on average, and anion vacancies' 0.6 eV; formation energies were 0.5 eV off for Schottky and Frenkel pairs, nearly all in halides, and a like calculation of neutral oxygen vacancies was 0.8 eV off."}, "notes": ["An electron that might trap itself beside it wasn't sought. Only the nearest neighbours are listed, so longer bonds may be left out. HSE06 often makes so wide a gap too narrow, by a few tenths of an eV or, in the widest, by over 2 eV, so levels may lie further from one edge or both than is given, and one just inside the true gap may be missed. The edges' error also passes into the formation energies of charged states, and of those with a shallow or localised carrier.", "The remaining notes are on the crystal's structure and ground state.", "r²SCAN puts Cu's and Ag's filled d levels too high, so such a compound's gap is typically 0.6 to 1.1 eV too narrow, and can close."], "caution": "Some of these results are doubtful; see the notes after them.", "values": {"host_band_gap_eV": 2.66, "stable_charges": [0], "transition_levels": [], "formation_energy_with_fermi_level_at_valence_band_top_eV": {"0": -0.02}, "formation_energy_with_fermi_level_in_mid_gap_eV": -0.02, "growth_for_these_energies": {"favours_the_defect": "most", "chemical_potentials_from_elements_at_0_K_eV": {"Cd": -0.83, "Zn": -1.18}, "in_equilibrium_with": ["the phases into which the crystal would decompose, in its place", "solid AgCd₂GaS₄ from the Materials Project"]}}, "structure": {"cell": {"a": 6.421, "b": 6.683, "c": 7.917, "alpha": 90.15, "beta": 90.03, "gamma": 89.86}, "sites": [["Ag", "1a", 0, 0, 0], ["Ag", "1a", 0.4882, 0.3203, 0.515], ["Cd", "1a", 0.9903, 0.4999, 0.2605], ["Zn", "1a", 0.4889, 0.8412, 0.2557], ["Zn", "1a", 0.4868, 0.833, 0.7584], ["Zn", "1a", 0.9888, 0.4995, 0.7581], ["Ga", "1a", 0.4896, 0.3445, 1.0032], ["Ga", "1a", 0.985, 0.9879, 0.5137], ["S", "1a", 0.3424, 0.9647, 0.5087], ["S", "1a", 0.3532, 0.5067, 0.775], ["S", "1a", 0.3851, 0.5047, 0.2431], ["S", "1a", 0.3915, 0.0129, 0.0058], ["S", "1a", 0.8438, 0.3524, 0.9934], ["S", "1a", 0.8523, 0.8547, 0.2726], ["S", "1a", 0.8528, 0.823, 0.7412], ["S", "1a", 0.8839, 0.3138, 0.5241]], "relaxed_in": "r²SCAN", "starting_structure": "a calculated one from the Materials Project"}, "ground_state": {"method": "r²SCAN", "program": "our DFT code", "energy_above_hull_meV_per_atom": 8, "magnetic_order": "none"}, "notes_on_the_results": {"notes": ["Charges from +2 to −2 were calculated, in a supercell of 64 atoms whose images lie 12.2 Å apart. There, at one mean-value k-point, away from Γ, VASP relaxed 17 defect structures with PBEsol, and then, with r²SCAN, the best at each charge that the defect held. A relaxation stops, often at its first step in the second functional, once it is predicted to gain under 4 meV more in the first or 8 meV in the second, and that gain is counted. One that runs out of steps may have up to 50 meV left. The size correction (after Kumagai and Oba) uses a static permittivity of 8.6 to 9.0 by axis. Of three sites it is on the one that is lowest at a charge of 0, by 0.02 and 0.18 eV in PBEsol. Its other charges were started only there, and on another site its levels may differ.", "Aligned by the mean electrostatic potential, HSE06's valence-band top lies 0.47 eV below r²SCAN's, and its conduction-band bottom 0.21 eV above r²SCAN's, whose gap is 1.99 eV with the supercell's settings. Unless it is said below, a deep level stays put while those edges move, so its depth changes by that edge's shift.", "The defect is neutral at every Fermi level, with no level in the gap.", "At a charge of 0, it has 4 S at 2.54 Å, where Zn had 4 S at 2.35 to 2.38 Å.", "These energies put the crystal 8 meV per atom above its competing phases of other formulas, which is within the functional's error, so it is taken as level with them, which narrows the chemical potentials' range or fixes them.", "With the Fermi level at the valence-band top, the formation energy is 1.20 eV at a charge of +2. By these runs that charge is never stable, and in a larger cell the defect may not keep it.", "When neutral it costs about nothing, so it mixes freely with the host."]}, "run_times": {"this_property": ["Our DFT code, r²SCAN single point (16 atoms, 36 k-points): 23 s on 4 vCPUs (AMD EPYC).", "Our DFT code, HSE06 single point with band energies (16 atoms, 36 k-points, bands at 1 k-point): 5.1 min on 16 vCPUs (AMD EPYC).", "Our DFT code, r²SCAN single point with band energies (16 atoms, 60 k-points, bands at 4 k-points): 17 s on 16 vCPUs (AMD EPYC).", "Our DFT code, r²SCAN DFPT Γ-point phonons, permittivity and Born charges with their ground state (16 atoms, 48 k-points, further k-points of its own for the field's response): 3.4 min on 16 vCPUs (AMD EPYC).", "pydefect, finite-size charge corrections, 14 runs: 2 to 3 s each on 4 vCPUs (AMD EPYC), summing to 36 s.", "Its runs, timed or not, include those on the perfect crystal, and any on an element, but not those behind its hull of competing phases."]}}